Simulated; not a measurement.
{"formula": "RbAu(SO4)2", "space_group": "P-1", "property": "large polarons", "method": {"name": "r²SCAN, by Fröhlich's model and Feynman's solution of it, from the band masses, the Born charges and the vibrations at Γ", "program": "dft", "known_error": "In our tests on six simple semiconductors and halides, the electrons' coupling lay within 20% of the value that follows from measurements in five (listed by Devreese, arXiv:cond-mat/0004497) and was half of it in CuCl (whose measured phonon we took from memory), and holes, edges of d or f bands and compounds of Pb, Bi or Po weren't tested."}, "notes": ["Spin–orbit coupling is left out. Where an edge is made of the levels of Au, other than s levels, it can change that carrier's mass severalfold, and the other values change with the mass.", "Masses are in electron masses, at the polar phonons' energy from each band edge, and α is the Fröhlich coupling. The model leaves out short-range forces, which can trap a carrier whatever its α.", "Here k is in the reciprocal vectors of the cell that is given.", "The remaining notes are on the crystal's structure and ground state.", "In our tests on compounds of Rh, Ir, Pd, Pt or Au with oxygen or a halogen, the gap in r²SCAN was typically 30 to 50% narrower than HSE06's, which may itself be too wide."], "structure": {"cell": {"a": 4.221, "b": 5.041, "c": 8.89, "alpha": 78.09, "beta": 89.04, "gamma": 74.19}, "sites": [["Rb", "1a", 0, 0, 0], ["Au", "1g", 0, 0.5, 0.5], ["S", "2i", 0.456, 0.614, 0.7363], ["O", "2i", 0.2162, 0.7369, 0.5951], ["O", "2i", 0.2474, 0.6015, 0.313], ["O", "2i", 0.3226, 0.4498, 0.8604], ["O", "2i", 0.4558, 0.1469, 0.2309]], "relaxed_in": "r²SCAN", "starting_structure": "a measured one from the Crystallography Open Database"}, "values": {"electron_frohlich_coupling": 10.6, "electron_polaron_binding_meV": null, "electron_polaron_mass_m_e": null, "hole_frohlich_coupling": 6.7, "hole_polaron_binding_meV": null, "hole_polaron_mass_m_e": null, "mean_longitudinal_polar_phonon_meV": 34}, "ground_state": {"method": "r²SCAN", "program": "dft", "energy_above_hull_meV_per_atom": 0, "magnetic_order": "none"}, "notes_on_the_results": {"notes": ["ε∞ is 3.11 and ε₀ is 6.12, and 1/ε∞ − 1/ε₀, as a mean over directions, is 0.158. The longitudinal polar modes that screen most lie between 10 and 143 meV. One mean stands for them only roughly.", "Electrons, at a point near k = (0.18, 0.16, 0.38): the conductivity mass is 11, and α uses ⟨√m⟩² = 8.0. Summed over the polar modes, α is 10.55, and with a mean phonon of 33 meV the length √(ħ/2mω) is 3.8 Å. The polaron is bound by 484 meV, and its mass is 2100. With the band's anisotropy, the coupling adds to the polaron's mass, to first order, as α = 12.15 would in a round band. By direction and band, the masses run from about 3.8 to 30 or more, so one mass stands for them only roughly. The polaron's binding and mass count as no value, since so strongly coupled a carrier may well trap itself and hop, which a large polaron's model doesn't describe. Many carriers would lie further from the edge than the band was followed, so the conductivity mass and the polaron's mass are rough.", "Holes, at the zone-boundary point k = (0.5, 0.5, 0): the conductivity mass is 3.0, and α uses ⟨√m⟩² = 3.3. Summed over the polar modes, α is 6.70, and with a mean phonon of 33 meV the length √(ħ/2mω) is 5.9 Å. The polaron is bound by 256 meV, and its mass is 43. With the band's anisotropy, the coupling adds to the polaron's mass, to first order, as α = 7.67 would in a round band. By direction and band, the masses run from about 1.5 to 9.1 or more, so one mass stands for them only roughly. The polaron's binding and mass count as no value, since so strongly coupled a carrier may well trap itself and hop, which a large polaron's model doesn't describe.", "Each band within 0.12 eV of an edge is calculated out to 0.4 Å⁻¹ from it, and interpolated smoothly between the calculated directions. The conductivity mass is from the carriers' mean squared speed in those bands, by Boltzmann's weights. Their kT is set to two fifths of the phonons' energy, so that a parabolic band's current would be carried at that energy.", "For the coupling and the range of masses, a band is taken as a parabola in each direction, which understates α and the polaron's mass where it flattens further out. Where it doesn't reach the phonons' energy, the parabola is fitted where it comes nearest to that, and is rough. In the coupling, a split-off band counts by its Boltzmann factor at 300 K, or is left out if it's over 0.04 eV away and flat in some direction. A polaron's mass is the conductivity mass times the factor that Feynman's whole solution gives for the ellipsoid that best fits its band."]}, "run_times": {"this_property": ["r²SCAN DFPT Γ-point phonons, permittivity and Born charges with their ground state (12 atoms, 100 k-points, further k-points of its own for the field's response): 50 s on 16 vCPUs (AMD EPYC).", "r²SCAN single point with band energies, 2 runs (12 atoms, 60 k-points): 10 s (bands at 189 k-points) and 11 s (bands at 393 k-points) on 16 vCPUs (AMD EPYC).", "r²SCAN single point with band energies (12 atoms, 60 k-points, bands at 1 k-point): 10 s on 4 vCPUs (AMD EPYC).", "Together these used 20 vCPU-minutes."]}}